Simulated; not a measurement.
{"property": "core-level binding energies and their shifts (XPS)", "surface": "Ru(0001), with a quarter layer of O in hcp hollows (2×2)", "species": "HfCp(NMe2)3 ((cyclopentadienyl)tris(dimethylamido)hafnium), adsorbed whole. Its Hf is bonded to 1 O of the surface; 1 of its N is bonded to 1 Ru of the surface; 2 of its H are each bonded to 1 Ru of the surface.", "structure_from": "r²SCAN+rVV10 in our DFT code relaxed it, after a search with a learned potential. It's the lowest structure found in which the adsorbate stays whole, and its reactions, which may lead lower, weren't searched for. In that functional it lies at -2.33 eV from the clean slab and the free adsorbate.", "series": ["Core levels after adsorption of compounds of Hf on Ru(0001), with a quarter layer of O in hcp hollows (2×2), changing the ligands", "Core levels after adsorption of HfCp(NMe2)3 on metals with adsorbed O, changing the metal, with its usual cover of O", "Core levels after adsorption of HfCp(NMe2)3 on the metals, nitrides and oxides that meet in selective deposition, changing the surface", "Core levels after adsorption of HfCp(NMe2)3 on Ru(0001), changing how the surface is ended"], "slab": "The slab was cut from the bulk crystal, with 4 atomic layers. The lowest 2 are held at the bulk's places. Here its cell has 64 Ru, 4 O, Hf, 11 C, 23 H and 3 N in all, on 1.01 nm², which makes 0.99 of the added species per nm².", "definition": "A binding energy is the energy that takes one electron out of that atom's core shell, with the other electrons relaxed and the nuclei held, as in the main line of an X-ray photoelectron spectrum (XPS). It counts from the Fermi level. For a shift from a gas, the clean face's work function is added. A shift is this line less the other, so that a positive one is a higher binding energy. Its initial-state part is the change in the depth of the shell's Kohn–Sham level without a hole, and its final-state part is the rest, which is negative where the hole is better screened. Satellites, multiplets and vibrations are left out.", "method": "Plane-wave PAW DFT in VASP 6.6.1, in r²SCAN, RPBE and PBEsol, all on that one structure, with a cutoff of 450 eV, real-space projectors, Gaussian smearing of 0.15 eV, a shifted 3×3 mesh, and the Coulomb kernel cut off across the vacuum. The PAW files are Ru, O, Hf_sv_GW, C, H and N_GW. Each energy is the difference of two self-consistent total energies, with and without the hole (ΔSCF). The hole is spherical and has no spin, and the rest of the core is frozen. The runs have no spin. The electron goes to the Fermi level. Our own classical correction, for a charge and its mirror image with the calculated dipole, takes out the repulsion of the hole's periodic images. Charges are Bader's, from critic2, and count the hole's own. They're only a rough guide to a shift, since a hole makes its atom's basin swell, and the border between two atoms of one element moves easily. So a species' gain of Bader electrons overstates what the hole draws from the slab, most of all where its atom is bonded to the surface. A bond here is a distance within about 0.4 Å of the sum of two covalent radii.", "scale": "The calculation gives only differences, so each functional is made to match one measured line of each element, which no shift depends on: Hf 4f7/2 at 14.2 eV from the Fermi level in hafnium (as given by the X-Ray Data Booklet); N 1s at 405.52 eV in NH3 gas (as given by Jana and Herbert, 2023); C 1s at 290.84 eV in CH4 gas (as given by Wang and Chong, 2025); Ru 3d5/2 at 280 eV from the Fermi level in ruthenium (as given by the X-Ray Data Booklet); O 1s at 539.9 eV in H2O gas (as given by Ozaki et al., 2016).", "known_errors": "Our lab check was on faces of metals, clean and with atoms or small molecules. r²SCAN missed 19 measured shifts of the substrate's own top atoms by 0.07 eV on average, or 20% of their mean size (RPBE by 0.06 eV and PBEsol by 0.06 eV), and by 0.1 at most, and had the right sign in 15 of the 15 of 0.2 eV or more. It missed 34 binding energies by 0.20 eV on average, or 0.05% (RPBE by 0.26 eV and PBEsol by 0.27 eV), and by 0.7 at most. In a change of those from one species or surface to another it missed by 0.29 eV, or 23% of the changes' mean size. That met our own marks. It had no case like this one, with such a species on this sort of substrate, so these values' errors may be larger. A transition metal's own line in a compound is less sure: r²SCAN missed 6 measured shifts of Ti, Cr, Fe and Co between gases by 0.45 eV on average, or 18% (HSE06 by 0.30 eV). The scale of Hf is set in a metallic crystal, and carries over to other materials less well. On such scales r²SCAN's binding energies of gases were off from measurements by -0.1 to +0.1 eV for Sn, -1.2 to -0.3 eV for Ti, -1.1 to -0.3 eV for Cr, +0.3 to +0.4 eV for Fe and +0.2 to +0.9 eV for Co (at most 0.3%), and no other element was tested. A distance between such a line and another element's has that error too, and shifts between like compounds should be surer. On the molecules by which we chose the PAW files, r²SCAN's shifts differed on average from those of all-electron PySCF, whose whole core relaxes, by 0.04 eV for Hf (2%; 3 molecules; 0.25 eV in the final-state part alone), 0.04 eV for N (1%; 8 molecules; 0.02 eV in the final-state part alone), 0.05 eV for C (1%; 10 molecules; 0.03 eV in the final-state part alone), 0.34 eV for Ru (5%; 3 molecules; 0.07 eV in the final-state part alone) and 0.03 eV for O (2%; 8 molecules; 0.05 eV in the final-state part alone). In tests on Al, Cu or Ru, a line moved by 0.02 eV on average and 0.07 at most with the holes twice as far apart, at the same coverage (6 holes, in PBEsol); by 0.01 eV on average and 0.02 at most with a finer k-mesh (6 holes, in PBEsol); by 0.04 eV on average and 0.14 at most with a cutoff of 600 eV and exact projectors (6 holes, in r²SCAN). At the top of a tall species the holes' distance moved one by 0.11 eV. No thicker slab of a metal was tested. No shift of a surface species from a free molecule was checked against measurements, and such a one also has the error of the face's vacuum level. The lines are for this coverage, and include the field of the species in the other cells. In three PBEsol tests outside metals, a quarter of the coverage moved a line by 0.14 to 0.37 eV, or 14 to 27% of the species' change to the vacuum level. A line also depends on its structure: bonds 0.02 Å shorter moved one molecule's Hf 4f by 0.22 eV.", "substrate": {"about": "Its own lines are of a hole in a supercell of 96 atoms of the bulk crystal, at the slab's calculated lattice. The scales' crystals have lattices of their own, so even a pure metal's line can differ a little from the one that sets its scale.", "binding_energy_eV": {"Ru 3d5/2": {"r²SCAN": 279.99, "RPBE": 280.0, "PBEsol": 279.99}}, "clean_face's_work_function_eV": {"r²SCAN": 5.21, "RPBE": 5.02, "PBEsol": 5.3}, "work_function_with_the_species_in_r²SCAN_eV": 3.74}, "lines": [{"line": "Hf 4f7/2", "atom": "Hf1", "which_is": "Hf in HfCp(NMe2)3, bonded to 3 N and 5 C, and to O of the surface", "atoms_like_it_with_itself": 1, "bond_lengths_ang": {"N": [2.08, 2.12, 2.36], "C": [2.51, 2.52, 2.55, 2.56, 2.57], "surface O": [2.16]}, "height_over_the_clean_face's_outermost_heavy_atom_ang": 2.1, "binding_energy_eV": {"r²SCAN": 15.74, "RPBE": 15.58, "PBEsol": 15.42}, "shifts": [{"from": "free HfCp(NMe2)3's Hf bonded to 3 N and 5 C", "eV": {"r²SCAN": 0.5, "RPBE": 0.36, "PBEsol": 0.55}, "initial-state_part_in_r²SCAN_eV": 2.28, "final-state_part_in_r²SCAN_eV": -1.78}], "in_r²SCAN": {"bader_charge_without_and_with_the_hole_e": [2.34, 2.25], "species'_gain_of_bader_electrons_with_the_hole": 0.73, "correction_for_the_hole's_images_already_included_eV": -0.04}}, {"line": "N 1s", "atom": "N2", "which_is": "N in HfCp(NMe2)3, bonded to 2 C and Hf, and to Ru of the surface", "atoms_like_it_with_itself": 1, "bond_lengths_ang": {"C": [1.46, 1.47], "Hf": [2.36], "surface Ru": [2.23]}, "height_over_the_clean_face's_outermost_heavy_atom_ang": 1.3, "binding_energy_eV": {"r²SCAN": 398.02, "RPBE": 398.06, "PBEsol": 398.22}, "shifts": [{"from": "free HfCp(NMe2)3's N bonded to 2 C and Hf (the mean of 3 such atoms, at 402.88 eV in r²SCAN, which lie from 402.71 to 402.98)", "eV": {"r²SCAN": 0.35, "RPBE": 0.26, "PBEsol": 0.45}, "initial-state_part_in_r²SCAN_eV": 2.73, "final-state_part_in_r²SCAN_eV": -2.38}], "in_r²SCAN": {"bader_charge_without_and_with_the_hole_e": [-1.16, -1.16], "species'_gain_of_bader_electrons_with_the_hole": 0.61, "correction_for_the_hole's_images_already_included_eV": -0.02}}, {"line": "C 1s", "atom": "C3", "which_is": "C in HfCp(NMe2)3, bonded to 3 H and N", "atoms_like_it_with_itself": 4, "bond_lengths_ang": {"H": [1.09, 1.1, 1.1], "N": [1.46]}, "height_over_the_clean_face's_outermost_heavy_atom_ang": 2.6, "binding_energy_eV": {"r²SCAN": 285.25, "RPBE": 285.27, "PBEsol": 285.22}, "shifts": [{"from": "free HfCp(NMe2)3's C bonded to 3 H and N", "eV": {"r²SCAN": -0.3, "RPBE": -0.38, "PBEsol": -0.2}, "initial-state_part_in_r²SCAN_eV": 1.32, "final-state_part_in_r²SCAN_eV": -1.62}], "in_r²SCAN": {"bader_charge_without_and_with_the_hole_e": [0.38, -0.75], "species'_gain_of_bader_electrons_with_the_hole": 0.5, "range_of_the_like_atoms'_initial-state_shifts_from_this_one_eV": [-0.04, 0.23], "correction_for_the_hole's_images_already_included_eV": -0.08}}, {"line": "C 1s", "atom": "C4", "which_is": "C in HfCp(NMe2)3, bonded to 3 H and N", "atoms_like_it_with_itself": 2, "bond_lengths_ang": {"H": [1.09, 1.1, 1.16], "N": [1.42]}, "height_over_the_clean_face's_outermost_heavy_atom_ang": 1.6, "binding_energy_eV": {"r²SCAN": 285.03, "RPBE": 285.0, "PBEsol": 284.97}, "shifts": [{"from": "free HfCp(NMe2)3's C bonded to 3 H and N", "eV": {"r²SCAN": -0.51, "RPBE": -0.65, "PBEsol": -0.46}, "initial-state_part_in_r²SCAN_eV": 2.0, "final-state_part_in_r²SCAN_eV": -2.51}], "in_r²SCAN": {"bader_charge_without_and_with_the_hole_e": [0.38, -0.73], "species'_gain_of_bader_electrons_with_the_hole": 0.54, "correction_for_the_hole's_images_already_included_eV": -0.02}}, {"line": "N 1s", "atom": "N5", "which_is": "N in HfCp(NMe2)3, bonded to 2 C and Hf", "atoms_like_it_with_itself": 2, "bond_lengths_ang": {"C": [1.45, 1.45], "Hf": [2.08]}, "height_over_the_clean_face's_outermost_heavy_atom_ang": 3.7, "doubt": "With a hole in every cell the work function is under 2 eV, so the species probably draws too many electrons. In one such test, putting the holes twice as far apart cut those by 30%, and the line by 0.11 eV.", "binding_energy_eV": {"r²SCAN": 397.7, "RPBE": 397.74, "PBEsol": 397.87}, "shifts": [{"from": "free HfCp(NMe2)3's N bonded to 2 C and Hf (the mean of 3 such atoms, at 402.88 eV in r²SCAN, which lie from 402.71 to 402.98)", "eV": {"r²SCAN": 0.04, "RPBE": -0.06, "PBEsol": 0.1}, "initial-state_part_in_r²SCAN_eV": 1.55, "final-state_part_in_r²SCAN_eV": -1.51}], "in_r²SCAN": {"bader_charge_without_and_with_the_hole_e": [-1.25, -1.18], "species'_gain_of_bader_electrons_with_the_hole": 0.59, "range_of_the_like_atoms'_initial-state_shifts_from_this_one_eV": [0.0, 0.32], "correction_for_the_hole's_images_already_included_eV": -0.19}}, {"line": "C 1s", "atom": "C6", "which_is": "C in HfCp(NMe2)3, bonded to H, 2 C and Hf", "atoms_like_it_with_itself": 5, "bond_lengths_ang": {"H": [1.08], "C": [1.41, 1.42], "Hf": [2.57]}, "height_over_the_clean_face's_outermost_heavy_atom_ang": 2.7, "binding_energy_eV": {"r²SCAN": 284.59, "RPBE": 284.56, "PBEsol": 284.62}, "shifts": [{"from": "free HfCp(NMe2)3's C bonded to H, 2 C and Hf", "eV": {"r²SCAN": -0.13, "RPBE": -0.25, "PBEsol": -0.07}, "initial-state_part_in_r²SCAN_eV": 1.54, "final-state_part_in_r²SCAN_eV": -1.67}], "in_r²SCAN": {"bader_charge_without_and_with_the_hole_e": [-0.13, -1.3], "species'_gain_of_bader_electrons_with_the_hole": 0.58, "range_of_the_like_atoms'_initial-state_shifts_from_this_one_eV": [-0.05, 0.07], "correction_for_the_hole's_images_already_included_eV": -0.07}}, {"line": "Ru 3d5/2", "atom": "Ru7", "which_is": "surface Ru bonded to O and 9 Ru, and to N of the species", "atoms_like_it_with_itself": 1, "bond_lengths_ang": {"O": [2.11], "Ru": "2.55 to 2.93", "species N": [2.23]}, "height_over_the_clean_face's_outermost_heavy_atom_ang": -0.9, "binding_energy_eV": {"r²SCAN": 280.14, "RPBE": 280.12, "PBEsol": 280.14}, "shifts": [{"from": "the substrate's own line", "eV": {"r²SCAN": 0.14, "RPBE": 0.13, "PBEsol": 0.15}, "initial-state_part_in_r²SCAN_eV": 0.14, "final-state_part_in_r²SCAN_eV": 0.0}], "in_r²SCAN": {"bader_charge_without_and_with_the_hole_e": [0.31, 0.01], "correction_for_the_hole's_images_already_included_eV": 0.0}}, {"line": "O 1s", "atom": "O8", "which_is": "surface O bonded to 3 Ru, and to Hf of the species", "atoms_like_it_with_itself": 1, "bond_lengths_ang": {"Ru": [2.04, 2.04, 2.11], "species Hf": [2.16]}, "height_over_the_clean_face's_outermost_heavy_atom_ang": 0.1, "binding_energy_eV": {"r²SCAN": 530.63, "RPBE": 530.7, "PBEsol": 530.95}, "in_r²SCAN": {"bader_charge_without_and_with_the_hole_e": [-1.06, -0.75], "correction_for_the_hole's_images_already_included_eV": 0.0}}, {"line": "Ru 3d5/2", "atom": "Ru9", "which_is": "surface Ru bonded to H and 9 Ru", "atoms_like_it_with_itself": 2, "bond_lengths_ang": {"H": [1.93], "Ru": "2.56 to 2.71"}, "height_over_the_clean_face's_outermost_heavy_atom_ang": -1.2, "binding_energy_eV": {"r²SCAN": 279.57, "RPBE": 279.59, "PBEsol": 279.61}, "shifts": [{"from": "the substrate's own line", "eV": {"r²SCAN": -0.43, "RPBE": -0.41, "PBEsol": -0.38}, "initial-state_part_in_r²SCAN_eV": -0.42, "final-state_part_in_r²SCAN_eV": -0.01}], "in_r²SCAN": {"bader_charge_without_and_with_the_hole_e": [0.01, -0.27], "correction_for_the_hole's_images_already_included_eV": 0.0}}], "agreement_of_the_functionals": {"shifts_whose_sign_they_agree_on": 6, "shifts_whose_sign_they_disagree_on": 0, "other_shifts_within_0.1_eV_of_zero_in_one_or_more": 2, "their_mean_span": "0.14 eV, or 48% of the shifts' mean size"}, "clean_face's_top_atoms'_binding_energies_in_r²SCAN_eV": ["O bonded to 3 Ru, 0.0 Å deep: 530.12", "Ru bonded to O and 9 Ru, 1.1 Å deep: 280.10", "Ru bonded to 9 Ru, 1.2 Å deep: 279.49", "Ru bonded to 12 Ru, 3.2 Å deep: 280.20"], "structure": {"about": "In Å, with z along the outward normal. The atoms with lines are numbered, and the rest of the species and the slab's nearest atoms follow.", "cell_ang": [[10.788, 0.0, 0.0], [-5.394, 9.343, 0.0], [0.0, 0.0, 23.0]], "atoms": ["Hf1 0.00 0.00 0.00", "N2 1.36 1.76 -0.79", "C3 -1.26 -2.99 0.52", "C4 0.86 -2.89 -0.44", "N5 1.31 -0.23 1.59", "C6 -1.51 1.98 0.64", "Ru7 0.87 1.42 -2.94", "O8 0.86 -0.44 -1.93", "Ru9 0.84 -3.39 -3.30", "C -2.51 -0.04 0.23", "C -1.98 -0.06 1.54", "C -1.38 1.19 1.80", "C -2.22 1.23 -0.33", "H -3.05 -0.82 -0.27", "H -2.02 -0.89 2.23", "H -0.88 1.48 2.71", "H -1.20 3.00 0.53", "H -2.65 1.64 -1.24", "N -0.24 -2.11 -0.02", "H 1.11 -3.71 0.24", "H 0.59 -3.51 -1.39", "H 1.77 -2.32 -0.65", "H -2.21 -2.49 0.66", "H -1.43 -3.84 -0.15", "H -0.95 -3.40 1.50", "C 1.80 0.88 2.37", "C 1.52 -1.43 2.39", "H 1.59 1.84 1.91", "H 1.35 0.90 3.38", "H 2.89 0.82 2.52", "H 1.00 -1.36 3.36", "H 1.17 -2.32 1.89", "H 2.59 -1.56 2.62", "C 1.22 3.14 -0.33", "C 2.76 1.36 -0.64", "H 0.28 3.58 -0.68", "H 1.22 3.20 0.77", "H 2.04 3.77 -0.68", "H 3.17 1.66 0.33", "H 3.45 1.92 -1.36", "H 2.90 0.29 -0.74", "Ru 3.53 1.29 -3.28", "Ru -0.59 -1.12 -3.21", "Ru 2.27 -1.11 -3.24", "O -1.81 -4.94 -2.09", "Ru -1.83 1.27 -3.24", "O 6.23 -0.28 -2.07", "Ru -0.42 3.59 -3.22", "Ru 0.85 -4.98 -5.30", "Ru -0.53 -2.60 -5.31", "Ru 2.13 3.62 -3.25", "Ru 2.23 -2.61 -5.31", "O 3.54 -4.95 -2.05", "Ru -0.40 -5.78 -3.22", "Ru -1.86 -3.29 -3.22", "Ru 2.12 -5.77 -3.21", "Ru 3.55 -3.30 -3.20", "Ru 0.84 -7.97 -3.21", "Ru -0.47 2.05 -5.27", "Ru 2.15 2.06 -5.30", "Ru 0.84 -0.27 -5.33", "Ru -3.13 -1.11 -3.21", "Ru 4.81 -1.10 -3.21", "Ru 0.84 5.96 -3.31"]}, "run_times": ["the ground state of a slab in VASP, in PBEsol and then RPBE and then r²SCAN (106 atoms): 2,860 s on 16 vCPUs (AMD EPYC).", "a core hole of a slab in VASP, in PBEsol and then RPBE and then r²SCAN, 9 runs (106 atoms): 1,794 to 5,766 s each on 16 vCPUs (AMD EPYC, Intel Xeon)."]}